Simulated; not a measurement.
{"formula": "Li6CuB4O10", "space_group": "P1", "property": "magnetic ground state among collinear orders", "method": {"name": "r²SCAN", "program": "dft", "known_error": "On insulators without a U in our tests, it told rightly whether a magnet has a net moment or is an antiferromagnet in 124 of 135, missed measured ordered moments by 0.4 μB on average, and gave an order to 9 of 22 that really have none. Its competing phases and elements may have used any of our builds. Put on one zero, their energies agreed within 0.13 meV per atom in nine of ten, but about one magnetic run in fifty ended in another state."}, "notes": ["The moments are spins alone, and a site's is that within a sphere whose radius is about 0.4 of its atom's shortest bond.", "A label such as O2 counts that element's sites, in the structure's order.", "A real form can lie above another if it is made at high pressure or temperature. DFT can also misrank two forms, as r²SCAN puts rutile above anatase, and hcp Co above bcc."], "caution": "Some of these results are doubtful; see the notes after them.", "structure": {"cell": {"a": 4.689, "b": 6.274, "c": 7.202, "alpha": 80.88, "beta": 71.39, "gamma": 76.6}, "sites": [["Li", "1a", 0, 0, 0], ["Li", "1a", 0.0281, 0.5998, 0.1906], ["Li", "1a", 0.0776, 0.4661, 0.904], ["Li", "1a", 0.5846, 0.2615, 0.8425], ["Li", "1a", 0.6532, 0.7758, 0.7819], ["Li", "1a", 0.8766, 0.4643, 0.5646], ["Cu", "1a", 0.8843, 0.9554, 0.4025], ["B", "1a", 0.2666, 0.1688, 0.6193], ["B", "1a", 0.353, 0.6477, 0.5507], ["B", "1a", 0.4153, 0.239, 0.2398], ["B", "1a", 0.5209, 0.7458, 0.178], ["O", "1a", 0.0229, 0.2285, 0.7775], ["O", "1a", 0.0476, 0.7188, 0.5718], ["O", "1a", 0.2108, 0.2489, 0.436], ["O", "1a", 0.2314, 0.8384, 0.1726], ["O", "1a", 0.3036, 0.3464, 0.0934], ["O", "1a", 0.4602, 0.5532, 0.7036], ["O", "1a", 0.5425, 0.0529, 0.6357], ["O", "1a", 0.5765, 0.6592, 0.3631], ["O", "1a", 0.7059, 0.128, 0.2134], ["O", "1a", 0.7723, 0.7213, 0.019]], "relaxed_in": "r²SCAN", "starting_structure": "a measured one from the Crystallography Open Database"}, "values": {"magnetic_order": "ferromagnetic", "kind_of_order_is_decided_in_this_method": false, "net_moment_μB_per_formula_unit": 1.0, "magnetisation_T": 0.06, "site_moments_μB": {"Cu": 0.68, "O2": 0.05, "O4": 0.06, "O7": 0.06, "O9": 0.06}, "list_of_orders": [{"order": "spins opposed in none of the Cu–Cu pairs at 4.69 Å, all at 6.27 Å and none at 7.20 Å", "energy_meV_per_magnetic_atom": -0.1}, {"order": "spins opposed in none of the Cu–Cu pairs at 4.69 Å, all at 6.27 Å and all at 7.20 Å", "energy_meV_per_magnetic_atom": -0.1}, {"order": "spins opposed in all of the Cu–Cu pairs at 4.69 Å, all at 6.27 Å and all at 7.20 Å", "energy_meV_per_magnetic_atom": -0.1}, {"order": "spins opposed in all of the Cu–Cu pairs at 4.69 Å, all at 6.27 Å and none at 7.20 Å", "energy_meV_per_magnetic_atom": -0.1}, {"order": "parallel spins", "energy_meV_per_magnetic_atom": 0}]}, "ground_state": {"method": "r²SCAN", "program": "dft", "energy_above_hull_meV_per_atom": 43}, "notes_on_the_results": {"notes": ["By their coarse meshes of k-points, the list's energies can be several meV off.", "The lowest orders that were compared lie within 1 meV per magnetic atom of each other, so in this method the crystal would order only below about 10 K, if at all, unless other pairs of spins couple more strongly.", "The crystal's relaxation moved far from the starting structure.", "Another structure of this formula, one from the Materials Project in space group P-1, lies 32 meV per atom below the crystal.", "The magnetic order is undecided, since the lowest states are too close to rank with confidence. One of them has opposed spins and no net moment, and the values are for another.", "No state is clearly lower than this one, of those found from nine collinear starts. The list's distances and energies, per Cu, are from rougher runs with fewer k-points, on the structure relaxed from parallel spins. With the full k-points, and relaxed only where that promised a gain, the best other state lies 0.1 meV per Cu lower. That is so slight that parallel spins are shown by convention. In the rougher runs, an opposed order at −0.1 meV per Cu has a gap in r²SCAN that is 0.06 eV wider than parallel spins'. The list leaves out further states, from 0.0 up.", "Without a U, the gap in r²SCAN of a compound with moments on an open d shell can be several times too narrow."]}}